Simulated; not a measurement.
{"formula": "RbCaF3", "space_group": "Pm-3m", "property": "a first look at the mean thermal expansion and, from orthorhombic up, each axis's", "method": {"name": "quasi-harmonic phonons in a learned potential, starting from the crystal as relaxed in r²SCAN", "program": "the learned potential PET-OMAD", "settings": {"potential": "PET-OMAD"}, "in_general": "The potential, not DFT, relaxes the crystal, whose phonons are calculated with it pulled and pushed. Grüneisen's relation gives the expansion, at the volume of 0 K. A potential's phonons can change erratically with strain. Which axis expands most is often wrong. The potential gives the forces and stresses. Our own scripts relax the crystal and take its compliance and force constants by finite differences, phonopy interpolates those, and the scripts sum over the modes."}, "caution": "Some of these results are doubtful; see the notes after them.", "values": {"mean_linear_thermal_expansion_at_300_K_by_a_learned_potential_in_10⁻⁶/K": null, "mean_linear_thermal_expansion_from_300_to_1000_K_by_a_learned_potential_in_10⁻⁶/K": null, "mean_Grüneisen_parameter_at_300_K_by_a_learned_potential": null, "thermal_pressure_coefficient_at_300_K_by_a_learned_potential_in_MPa/K": null, "Reuss_bulk_modulus_at_300_K_by_a_learned_potential_in_GPa": null, "heat_capacity_at_constant_pressure_at_300_K_by_a_learned_potential_in_J/(K·mol_of_atoms)": null, "thermal_expansion_along_a_at_300_K_by_a_learned_potential_in_10⁻⁶/K": null, "thermal_expansion_along_b_at_300_K_by_a_learned_potential_in_10⁻⁶/K": null, "thermal_expansion_along_c_at_300_K_by_a_learned_potential_in_10⁻⁶/K": null}, "structure": {"cell": {"a": 4.45}, "sites": [["Rb", "1a", 0, 0, 0], ["Ca", "1b", 0.5, 0.5, 0.5], ["F", "3c", 0, 0.5, 0.5]], "relaxed_in": "r²SCAN", "starting_structure": "a measured one from the Crystallography Open Database"}, "notes_on_the_results": {"notes": ["Thermal expansion, quasi-harmonic to first order, in the learned potential PET-OMAD, which learned PBEsol: not settled, since on a structure that the potential relaxed and DFT didn't, the crystal's phonons, averaged over its pulls and pushes, have an imaginary mode of 62i cm⁻¹ at q = (0.47, 0.47, 0.47), which has 100% of its kinetic energy on F. It may be unstable, or turn so under a slight strain, but a potential can also invent such a mode. Here q is in the reciprocal axes of the conventional cell."]}, "run_times": {"this_calculation": ["The learned potential PET-OMAD, relaxation (5 atoms): 8 s on 4 vCPUs (Intel Xeon).", "The learned potential PET-OMAD, relaxation, and quasi-harmonic phonons in supercells (5-atom unit cell): 25 s on 4 vCPUs (Intel Xeon).", "Together these used 2.2 vCPU-minutes."]}}